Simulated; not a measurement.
{"formula": "LaNiAuSi2", "space_group": "I-4m2", "property": "Bader charges", "method": {"name": "r²SCAN, with Bader's analysis of the density", "program": "our DFT code", "known_error": "In our tests on over 100 crystals, our DFT code's and VASP's mean charges of an element differed by 0.01 e in the median, and by about 0.3 e at most, in perchlorates, where our DFT code's match a calculation with all the electrons."}, "notes": ["A Bader charge is not an oxidation state: in a salt it's usually smaller, and in an alloy it also counts how the atoms share the space.", "Our own script averages the atoms' charges, and gives any maximum of the density on a bond between two like atoms of a non-metal or metalloid to those atoms.", "Electrons between the atoms, as in an electride, count as an atom's unless the density has a maximum there.", "The values leave out spin–orbit coupling."], "structure": {"cell": {"a": 4.228, "c": 10.012}, "sites": [["La", "2a", 0, 0, 0], ["Ni", "2c", 0, 0.5, 0.25], ["Au", "2d", 0, 0.5, 0.75], ["Si", "4e", 0, 0, 0.3787]], "relaxed_in": "r²SCAN", "starting_structure": "a calculated one from the Open Quantum Materials Database"}, "values": {"mean_charges_e": {"La": 1.56, "Ni": -0.26, "Au": -1.17, "Si": -0.06}, "mean_basin_volumes_Å3": {"La": 20.4, "Ni": 14.4, "Au": 22.0, "Si": 16.3}}, "ground_state": {"method": "r²SCAN", "program": "our DFT code", "energy_above_hull_meV_per_atom": 63, "magnetic_order": "none"}, "run_times": {"this_property": ["Our DFT code, r²SCAN single point with Bader charges (5 atoms, 972 k-points): 29 s on 4 vCPUs (AMD EPYC)."]}}